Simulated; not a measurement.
{"formula": "Mg2HgTe3", "space_group": "Cc", "property": "point defect", "of": {"defect": "La on Hg's site"}, "method": {"name": "r²SCAN+rVV10 supercell at one k-point, searched from several starting structures in PBEsol, corrected for its size, and set against HSE06's band edges", "program": "VASP 6.6.1, with our DFT code for the band edges and the permittivity, and pydefect 0.10.1 for the correction", "known_error": "Twenty donors' levels were 0.15 eV from measured ones on average, but the seven deeper than 0.1 eV were 0.4 off and the worst 1.4; formation energies were 0.5 eV off for Schottky and Frenkel pairs, nearly all in halides, and a like calculation of neutral oxygen vacancies was 0.8 eV off."}, "notes": ["Charges from +1 to −1 were calculated, in a supercell of 48 atoms whose images lie 12.1 Å apart. There, at one mean-value k-point, away from Γ, VASP relaxed ten defect structures with PBEsol, and then, with r²SCAN+rVV10, the best at each charge that the defect held. A relaxation stops, often at its first step in the second functional, once it is predicted to gain under 4 meV more in the first or 8 meV in the second, and that gain is counted. One that runs out of steps may have up to 50 meV left. The size correction (after Kumagai and Oba) uses a static permittivity of 10.3 to 11.1 by axis.", "Where La has a partly filled d or f shell, its levels are less sure, since r²SCAN misplaces such a shell.", "This La has its usual valence at a charge of +1, so at −1 the last electrons may be trapped on the host's atoms beside it. Only the nearest neighbours are listed, so longer bonds may be left out.", "The remaining notes are on the crystal's structure and ground state.", "The gap in r²SCAN+rVV10 is typically 20 to 30% too narrow, by our tests.", "With spin–orbit coupling a gap in r²SCAN+rVV10 is usually too narrow, so it needn't be nearer the real one than the gap without."], "values": {"host_band_gap_eV": 2.08, "stable_charges": [1, -1], "transition_levels": [{"charges": "+1/-1", "above_valence_band_eV": 1.64, "below_conduction_band_eV": 0.43}], "formation_energy_with_fermi_level_at_valence_band_top_eV": {"+1": 0.64, "0": 2.62, "-1": 3.93}, "formation_energy_with_fermi_level_in_mid_gap_eV": 1.68, "growth_for_these_energies": {"favours_the_defect": "most", "chemical_potentials_from_elements_at_0_K_eV": {"La": -4.28, "Hg": 0.0}, "in_equilibrium_with": ["the phases into which the crystal would decompose, in its place", "elemental Hg", "solid HgTe from the Materials Project", "solid LaTe₂ from the Materials Project"]}, "capture_of_a_carrier": {"charge_before": -1, "captures": "hole", "zero_phonon_line_eV": 1.31, "relaxation_energy_eV": 0.49, "mean_phonon_energy_meV": 15, "huang_rhys_factor": 33.7, "classical_barrier_to_nonradiative_capture_eV": 0.34, "emission_peak_if_radiative_eV": 0.82, "emission_width_at_300_K_eV": 0.38}}, "structure": {"cell": {"a": 7.917, "b": 13.709, "c": 7.936, "beta": 109.59}, "sites": [["Mg", "4a", 0, 0.0827, 0], ["Mg", "4a", 0.0044, 0.2496, 0.5006], ["Hg", "4a", 0.0025, 0.4159, 0.9991], ["Te", "4a", 0.3739, 0.0854, 0.1207], ["Te", "4a", 0.3771, 0.253, 0.6286], ["Te", "4a", 0.3832, 0.4161, 0.128]], "relaxed_in": "r²SCAN+rVV10", "starting_structure": "a calculated one from the Alexandria database"}, "ground_state": {"method": "r²SCAN+rVV10", "program": "our DFT code", "energy_above_hull_meV_per_atom": 12, "magnetic_order": "none"}, "notes_on_the_results": {"notes": ["Aligned by the mean electrostatic potential, HSE06's valence-band top lies 0.25 eV below r²SCAN+rVV10's, and its conduction-band bottom 0.12 eV above r²SCAN+rVV10's, whose gap is 1.71 eV with the supercell's settings. These values leave out spin–orbit coupling, which narrows the ground state's gap by 0.24 eV. Unless it is said below, a deep level stays put while those edges move, so its depth changes by that edge's shift.", "The level (+1/−1) takes more than one electron at once (negative U), and there the charge 0 lies 0.33 eV higher.", "At a charge of +1, it has 4 Te at 3.06 to 3.09 Å, where Hg had 4 Te at 2.84 Å. At a charge of −1, it has 4 Te at 3.07 to 3.15 Å and 1 Hg at 3.08 Å, where Hg had 4 Te at 2.84 Å, and one Hg atom has moved 2.1 Å towards the defect's site.", "These energies put the crystal 12 meV per atom above its competing phases of other formulas, which is within the functional's error, so it is taken as level with them, which narrows the chemical potentials' range or fixes them.", "At a charge of −1 the defect can capture a hole from the valence-band top, which frees 1.31 eV. The atoms then move, by 11.8 amu^½ Å in mass-weighted distance, and give 0.49 eV to phonons, so the emission peaks at 0.82 eV. Of that relaxation, 0.09 eV is the correction for the cell's size, mostly for the ions' polarisation beyond it. The motion and its forces are only those within the cell. By the forces that set off that motion, the phonons' mean energy is 15 meV, and so the Huang–Rhys factor is 34. That makes the band 0.20 eV wide at half its height in the cold, and 0.38 eV at 300 K. The two states' parabolas cross 0.34 eV up, which is the classical barrier to capture without light. Any error in HSE06's gap passes into these energies. This capture is at the level (0/−1), 1.31 eV above the valence-band top and 0.76 eV below the conduction-band bottom. That isn't among the levels above, since the state at a charge of 0 misses being stable by 0.33 eV where it comes nearest. In that state, with one unpaired electron and 83% of the atoms' spin on one Hg, three Te and one La, it has 4 Te at 3.06 to 3.15 Å and 1 Hg at 3.28 Å, where Hg had 4 Te at 2.84 Å, and one Hg atom has moved 1.4 Å towards the defect's site. Stiff modes rule the phonons' mean energy, so the Huang–Rhys factor is a lower bound. In our tests in GaN, this method's emission peaks were 0.15 to 0.9 eV too low."]}, "run_times": {"this_property": ["Our DFT code, r²SCAN single point, 2 runs (12 atoms): 13 s (3×3×3 k-mesh) and 30 s (96 k-points) on 4 vCPUs (AMD EPYC).", "Our DFT code, r²SCAN single point with band energies (12 atoms, 3×3×3 k-mesh, bands at 80 k-points): 18 s on 16 vCPUs (AMD EPYC).", "Our DFT code, r²SCAN single point with band energies, 4 runs (12 atoms): from 15 s (3×3×3 k-mesh, bands at 8 k-points) to 34 s (60 k-points, bands at 4 k-points) on 4 vCPUs (AMD EPYC), summing to 85 s.", "Our DFT code, HSE06 single point with band energies (12 atoms, 3×3×3 k-mesh, bands at 3 k-points): 2.5 min on 16 vCPUs (AMD EPYC).", "Our DFT code, r²SCAN DFPT Γ-point phonons, permittivity and Born charges with their ground state (12 atoms, 36 k-points, 6×6×6 k-mesh for the density and further k-points of its own for the field's response): 3.6 min on 16 vCPUs (AMD EPYC).", "pydefect, finite-size charge corrections, 16 runs: 2 to 3 s each on 4 vCPUs (AMD EPYC), summing to 46 s.", "Its runs, timed or not, include those on the perfect crystal, and any on an element, but not those behind its hull of competing phases."]}}